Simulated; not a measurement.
{"formula": "RhPd15Bi4", "space_group": "P4/mmm", "property": "relaxed structure and formation energy", "method": {"name": "r²SCAN", "program": "dft", "known_error": "On compounds other than oxides and halides in our tests, it missed measured formation enthalpies by 0.06 eV per atom and volumes by 1.6% on average. Its competing phases and elements may have used any of our builds. Put on one zero, their energies agreed within 0.13 meV per atom in nine of ten, but about one magnetic run in fifty ended in another state."}, "notes": ["A learned potential took the relaxation's first steps, and DFT finished it. No distortion of lower symmetry was looked for, except any that an order of spins or orbitals brings, so the crystal may be unstable against one.", "The values with spin–orbit coupling rest on a further run, with no atom moved and the spins started along c. All the others leave it out. In our tests on four compounds of Pb, formation energies lay 0.12 eV per atom below measured enthalpies on average without the coupling, and 0.03 below with it.", "The hull is built from a list of measured and predicted phases of these elements, in the same method. Most of those were relaxed by a learned potential and then loosely by DFT, which in a few left the potential's cell as it was.", "In our tests the cohesive energies of 22 transition metals missed by 0.4 eV per atom on average, and a compound carries its elements' errors in proportion.", "Without spin–orbit coupling, which lowers free atoms of Tl, Pb, Bi and Po, the cohesive energy is too high.", "The states at the Fermi level are averaged over about 0.1 eV.", "A label such as Pd1 counts that element's sites, in the structure's order.", "The formation energy is relative to fcc Rh, fcc Pd (ferromagnetic in r²SCAN, unlike the real metal; the moments lower that metal by about 10 meV per Pd atom) and rhombohedral Bi.", "Our list of phases has no other structure of this formula, so none was compared.", "The magnetic orders were compared without spin–orbit coupling, which is strong on Rh, and can change which is lowest.", "r²SCAN can give a metal moments that are too large, or that the real one lacks, and can choose the wrong order."], "caution": "Some of these results are doubtful; see the notes after them.", "structure": {"cell": {"a": 4.061, "c": 20.307}, "sites": [["Rh", "1a", 0, 0, 0], ["Pd", "1c", 0.5, 0.5, 0], ["Pd", "2e", 0, 0.5, 0.5], ["Pd", "2h", 0.5, 0.5, 0.1983], ["Pd", "2h", 0.5, 0.5, 0.4], ["Pd", "4i", 0, 0.5, 0.0916], ["Pd", "4i", 0, 0.5, 0.2971], ["Bi", "2g", 0, 0, 0.1879], ["Bi", "2g", 0, 0, 0.3961]], "relaxed_in": "r²SCAN", "before_relaxation": {"source": "a calculated one from the Alexandria database", "space_group": "P4/mmm", "cell": {"a": 4.098, "c": 20.445}, "sites": [["Rh", "1a", 0, 0, 0], ["Pd", "1c", 0.5, 0.5, 0], ["Pd", "2e", 0, 0.5, 0.5], ["Pd", "2h", 0.5, 0.5, 0.1979], ["Pd", "2h", 0.5, 0.5, 0.3997], ["Pd", "4i", 0, 0.5, 0.0918], ["Pd", "4i", 0, 0.5, 0.2969], ["Bi", "2g", 0, 0, 0.1884], ["Bi", "2g", 0, 0, 0.3964]]}}, "values": {"formation_energy_eV_per_atom": -0.158, "energy_above_hull_meV_per_atom": 49, "cohesive_energy_eV_per_atom": 3.96, "band_gap_eV": 0.0, "states_at_fermi_level_per_eV_per_atom": 0.52, "unenhanced_sommerfeld_coefficient_mJ_per_K2_per_mol_of_atoms": 1.23, "density_g_per_cm3": 12.57, "volume_Å3_per_atom": 16.74, "magnetic_order": "antiferromagnetic", "kind_of_order_is_decided_in_this_method": false, "net_moment_μB_per_formula_unit": 0.0, "formation_energy_with_spin_orbit_eV_per_atom": -0.115, "band_gap_with_spin_orbit_eV": 0.0, "states_at_fermi_level_with_spin_orbit_per_eV_per_atom": 0.55, "dimensions_of_bonding": 3, "is_polar": false, "nearest_neighbours_Å": {"Pd–Pd": 2.75, "Rh–Pd": 2.75, "Pd–Bi": 2.82}, "neighbours": {"Rh": "12 Pd (8 at 2.75 and 4 at 2.87 Å) [cuboctahedron]", "Pd1": "8 Pd at 2.75 Å and 4 Rh at 2.87 Å [cuboctahedron]", "Pd2, Pd4 and Pd6": "8 Pd at 2.85 to 2.91 Å and 4 Bi at 2.86 to 3.01 Å [cuboctahedron]", "Pd3": "8 Pd (4 at 2.85 and 4 at 2.97 Å) and 4 Bi at 2.88 Å [cuboctahedron]", "Pd5": "2 Rh at 2.75 Å, 8 Pd (2 at 2.75, 4 at 2.87 and 2 at 2.97 Å) and 2 Bi at 2.82 Å [cuboctahedron]", "Bi1 and Bi2": "12 Pd at 2.82 to 3.01 Å [cuboctahedron]"}, "shortest_distances_of_other_pairs_Å": {"Rh–Bi": 3.82}, "lowest_mixture_of_other_formulas": [{"formula": "Pd3Bi", "space_group": "Pmma", "share_of_atoms": 0.5, "formation_energy_eV_per_atom": -0.239, "structure_is_from": "the Materials Project"}, {"formula": "Pd5Bi", "space_group": "C2/m", "share_of_atoms": 0.45, "formation_energy_eV_per_atom": -0.195, "structure_is_from": "Alexandria"}, {"formula": "Rh", "share_of_atoms": 0.05}], "energy_above_that_mixture_meV_per_atom": 49}, "notes_on_the_results": {"notes": ["The magnetic order is undecided, since the lowest states are too close to rank with confidence."]}, "run_times": {"relaxation_and_ground_state": ["The learned potential PET-MAD, first guess at the structure, which DFT may not use (20 atoms): 17 s on 4 vCPUs (AMD EPYC).", "r²SCAN single point, 2 runs (20 atoms): 14 s (128 k-points, light settings) and 18 s (32 k-points, spin-polarised) on 4 vCPUs (AMD EPYC).", "r²SCAN single point, 12 runs (spin-polarised): from 9 s (20 atoms, 128 k-points, light settings) to 91 s (40 atoms, 338 k-points) on 16 vCPUs (AMD EPYC), summing to 6.4 min.", "r²SCAN relaxation (20 atoms, 128 k-points, spin-polarised, 5 steps): 20 s on 16 vCPUs (AMD EPYC).", "r²SCAN single point with band energies (40 atoms, 338 k-points, bands at 65 k-points, spin-polarised): 2.1 min on 16 vCPUs (AMD EPYC).", "r²SCAN single point with density of states (40 atoms, 49 k-points, 392-point k-mesh for the density of states, spin-polarised): 2.0 min on 16 vCPUs (Intel Xeon).", "r²SCAN+SOC single point with density of states (40 atoms, 49 k-points, 392-point k-mesh for the density of states): 4.4 min on 16 vCPUs (AMD EPYC).", "Together these used 4.1 vCPU-hours."]}}